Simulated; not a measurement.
{"material": "TiSi₂ on β-Ga₂O₃(001)", "family": "contacts to zinc oxide and gallium oxide", "design": {"semiconductor": "beta-Ga2O3", "face": "(001)", "contact": "TiSi2"}, "name": "TiSi₂ on β-Ga₂O₃(001)", "semiconductor": "beta-Ga2O3", "semiconductor_face": "(001)", "contact": "TiSi2", "contact_structure": "C54", "contact_space_group": "Fddd", "spin": "none, so any magnetic order is left out", "terminating_element": null, "segregated_element": null, "method": "Periodic cells of alternating semiconductor and contact, each with two interfaces and its own orientation of the contact, which takes the strain. The learned potential PET-MAD chose each cell's endings and arrangement. The DFT code then relaxed all but the semiconductor's middle in r²SCAN (PAW, 480 eV). A barrier joins r²SCAN's Fermi level to the bulk's HSE06 band edges through the electrostatic potential in that middle. It and the interface energy are means of the cell's two interfaces. The interface energy is against the bulk semiconductor and the strained contact, whose strain energy is the learned potential's, at the chemical potentials given, which are in the middle of any range that is left free, and against the pure element for any added atoms. That with no reservoir has each cell at the potentials that favour it least, of those that the two crystals allow. A relaxation has settled once its forces are under 0.12 eV/Å and the next step promises under 0.03 eV, or once they are under 0.35 eV/Å and two steps have gained under 0.03 eV.", "check_against_measurements": {"summary": "This method failed its comparison with measurements on such contacts. Against published electron barriers of 28 contacts on ZnO and β-Ga₂O₃, it was 0.57 eV off (root mean square), and 0.28 eV too low on average. The difference between two contacts was 0.75 eV off, which is worse than the 0.25 eV of predicting none, as it makes barriers vary with the metal far more than measured ones do. Compounds and interface energies are unchecked. That comparison came before the search was made to favour stoichiometric faces, and a rerun of most of its cases was still worse than predicting none. The calculated gaps of ZnO and β-Ga₂O₃ are only 2.50 and 4.19 eV, against a measured 3.35 (as quoted in Allen's thesis, University of Canterbury, 2008) and 4.88 (as quoted by Mock et al., Physical Review B 96, 245205, 2017), so hole barriers are probably too low. So these values are this method's, and aren't known to be a real contact's.", "properties": {}}, "notes": ["every interface is clean and at 0 K; the search lets the outer 3 to 4 Å of each crystal mix, which for a reactive metal can take up most or all of the contact, as that may be only 11 Å thick", "the search is short and can miss the lowest arrangement, and the barriers have no image lowering or band bending", "the k-mesh is shifted to leave out the zone's centre, so states at a band's very edge aren't sampled; a negative barrier means that the Fermi level lies in the band, and its size is rough", "in choosing the cells, any more or less O than a stoichiometric face has was priced at whichever end of the semiconductor's range of chemical potentials favours it least"], "caution": "Some of these results are doubtful; see the notes after them.", "electron_barrier_eV": -0.02, "hole_barrier_eV": 4.2, "hse06_band_gap_eV": 4.19, "interface_energy_J_per_m2": -0.59, "interface_energy_with_no_reservoir_J_per_m2": 1.47, "values_are": "means over the cells", "cells_without_a_result": 0, "barrier_standard_error_eV": 0.16, "barrier_standard_error_is": "from the 0.27 eV by which such a contact's cells usually scatter", "chemical_potentials_against_the_elements_eV": {"Ga": -2.61, "O": -1.74, "Ti": -0.79, "Si": -0.4}, "cells": [{"contact_face": "(011)", "contact_strains_percent": [3.5, -4.7], "area_angstrom2": 55.9, "formula": "Ga48O79Si31Ti22", "electron_barrier_eV": 0.0, "hole_barrier_eV": 4.18, "interface_energy_J_per_m2": -0.97, "rough_electron_barriers_at_the_semiconductors_upper_and_lower_faces_from_the_field_in_its_middle_eV": [0.14, -0.13], "k_mesh": [4, 4, 1], "largest_force_eV_per_angstrom": 0.094, "relaxation_settled": true, "thickest_mixed_layer_angstrom": 0.3, "contact_atoms": 53, "contact_atoms_over_3.6_angstrom_from_the_semiconductors": 30, "structure_from_the_learned_potential": {"lattice_angstrom": [[4.557, 6.128, 0.0], [-4.557, 6.128, 0.0], [-0.618, 1.085, 37.514]], "species": ["Ti", "Ti", "Ti", "Ti", "Si", "Si", "Si", "Si", "Si", "Si", "Si", "Ti", "Ti", "Ti", "Ti", "Ti", "O", "O", "O", "O", "O", "O", "O", "Ga", "Ga", "O", "O", "Ga", "Ga", "Ga", "Ga", "O", "O", "O", "O", "O", "O", "Ga", "Ga", "Ga", "O", "O", "O", "Ga", "Ga", "Ga", "O", "O", "O", "O", "O", "O", "Ga", "Ga", "Ga", "O", "O", "O", "Ga", "Ga", "Ga", "O", "O", "O", "O", "O", "O", "Ga", "Ga", "Ga", "O", "O", "O", "Ga", "Ga", "Ga", "O", "O", "O", "O", "O", "O", "Ga", "Ga", "Ga", "O", "O", "O", "Ga", "Ga", "Ga", "O", "O", "O", "O", "O", "O", "Ga", "Ga", "Ga", "O", "O", "O", "Ga", "Ga", "Ga", "O", "O", "O", "O", "O", "O", "Ga", "Ga", "Ga", "O", "O", "O", "Ga", "Ga", "Ga", "O", "O", "O", "O", "O", "O", "Ga", "Ga", "Ga", "O", "O", "Ga", "Ga", "Ga", "O", "O", "O", "O", "O", "O", "O", "Ti", "Ti", "Ti", "O", "Ti", "Ti", "Si", "Si", "Si", "Si", "Si", "Si", "Si", "Si", "Ti", "Ti", "Ti", "Ti", "Si", "Si", "Si", "Si", "Si", "Si", "Si", "Si", "Ti", "Ti", "Ti", "Ti", "Si", "Si", "Si", "Si", "Si", "Si", "Si", "Si"], "cartesian_positions_angstrom": [[-0.07, 2.339, -15.579], [-0.062, 8.416, -15.507], [-3.438, 5.419, -15.492], [1.108, 5.397, -15.471], [3.392, 6.39, -14.641], [2.173, 3.226, -14.641], [-2.3, 3.206, -14.606], [-1.201, 6.246, -14.46], [-0.176, 10.29, -13.798], [-3.498, 7.453, -13.619], [1.125, 7.24, -13.536], [-1.176, 8.202, -12.651], [-1.166, 1.997, -12.563], [2.559, 5.324, -12.528], [-2.713, 5.325, -12.498], [-0.05, 5.315, -12.328], [-0.066, 10.011, -11.971], [1.398, 3.98, -11.78], [-1.421, 3.858, -11.733], [3.076, 6.42, -10.954], [-3.012, 5.994, -10.673], [-0.029, 6.184, -10.656], [-1.504, 8.387, -10.267], [0.025, 9.482, -10.168], [1.512, 3.294, -10.091], [0.005, 2.26, -10.006], [1.514, 8.455, -9.972], [-1.507, 3.321, -9.944], [0.004, 0.364, -9.623], [1.525, 6.564, -9.548], [-1.543, 6.52, -9.501], [-0.073, 10.789, -8.893], [1.552, 4.674, -8.875], [-1.5, 4.67, -8.741], [3.034, 6.747, -8.216], [-3.04, 6.738, -8.166], [0.002, 6.75, -8.148], [3.032, 4.838, -7.443], [0.005, 4.866, -7.376], [-3.032, 4.861, -7.37], [-1.528, 9.031, -7.271], [-0.002, 2.926, -7.211], [1.524, 9.062, -7.198], [3.039, 8.056, -6.825], [-3.043, 8.069, -6.815], [-0.001, 8.083, -6.814], [-1.516, 5.238, -6.256], [-0.014, 11.321, -6.298], [1.534, 5.199, -6.289], [3.038, 7.607, -5.069], [-0.002, 7.625, -5.063], [-3.04, 7.616, -5.064], [-1.519, 4.751, -4.484], [0.0, 10.878, -4.484], [1.519, 4.751, -4.484], [-1.519, 9.885, -4.196], [0.0, 3.757, -4.196], [1.519, 9.885, -4.196], [-1.519, 7.976, -3.866], [0.0, 1.848, -3.866], [1.519, 7.976, -3.866], [-1.519, 6.085, -3.178], [0.0, 12.213, -3.178], [1.519, 6.085, -3.178], [3.038, 8.141, -2.462], [0.0, 8.141, -2.462], [-3.038, 8.141, -2.462], [3.038, 6.251, -1.775], [0.0, 6.251, -1.775], [-3.038, 6.251, -1.775], [3.038, 4.341, -1.445], [0.0, 4.341, -1.445], [-3.038, 4.341, -1.445], [-1.519, 3.348, -1.156], [0.0, 9.476, -1.156], [1.519, 3.348, -1.156], [-1.519, 6.604, -0.616], [0.0, 0.476, -0.616], [1.519, 6.604, -0.616], [-1.519, 2.88, 0.616], [0.0, 9.008, 0.616], [1.519, 2.88, 0.616], [-1.519, 6.136, 1.156], [0.0, 0.008, 1.156], [1.519, 6.136, 1.156], [3.038, 5.143, 1.445], [0.0, 5.143, 1.445], [-3.038, 5.143, 1.445], [-1.519, 9.361, 1.775], [0.0, 3.233, 1.775], [1.519, 9.361, 1.775], [-1.519, 7.471, 2.462], [0.0, 1.343, 2.462], [1.519, 7.471, 2.462], [-1.519, 3.399, 3.178], [0.0, 9.527, 3.178], [1.519, 3.399, 3.178], [3.038, 7.636, 3.866], [0.0, 7.636, 3.866], [-3.038, 7.636, 3.866], [3.038, 5.727, 4.196], [0.0, 5.727, 4.196], [-3.038, 5.727, 4.196], [-1.519, 4.734, 4.484], [0.0, 10.861, 4.484], [1.519, 4.734, 4.484], [-1.522, 7.994, 5.063], [0.003, 1.873, 5.058], [1.52, 8.006, 5.04], [-1.516, 4.289, 6.285], [-0.006, 10.4, 6.272], [1.519, 4.269, 6.278], [1.52, 7.545, 6.788], [0.006, 1.42, 6.814], [-1.521, 7.541, 6.822], [3.04, 6.566, 7.176], [0.004, 6.567, 7.185], [-3.04, 6.568, 7.232], [3.037, 4.644, 7.399], [0.005, 4.65, 7.41], [-3.046, 4.63, 7.406], [1.52, 8.864, 8.114], [0.017, 2.738, 8.177], [-1.533, 8.862, 8.184], [-0.001, 10.941, 8.805], [1.515, 4.828, 8.817], [-1.52, 4.821, 8.848], [-1.514, 2.916, 9.458], [-0.055, 9.064, 9.547], [1.552, 2.968, 9.586], [3.061, 7.175, 9.978], [-0.03, 7.157, 10.008], [1.526, 6.182, 10.056], [-0.001, 12.259, 10.088], [-1.53, 6.122, 10.157], [-3.036, 7.196, 10.188], [1.525, 9.365, 10.609], [0.011, 3.368, 10.732], [-1.539, 9.542, 10.765], [0.118, 11.498, 11.774], [1.494, 5.536, 11.82], [-1.65, 5.364, 11.9], [1.479, 9.919, 12.375], [-0.067, 4.166, 12.387], [-1.445, 10.302, 12.593], [-0.028, 8.468, 12.755], [-3.081, 6.466, 13.006], [1.268, 6.98, 13.206], [-1.324, 2.394, 13.604], [-1.008, 7.973, 14.162], [1.06, 2.518, 14.177], [0.473, 10.973, 14.487], [1.371, 4.763, 14.757], [3.1, 6.317, 14.765], [-1.8, 5.835, 15.222], [1.595, 8.931, 15.296], [-0.64, 3.678, 16.022], [0.476, 6.81, 16.045], [-0.777, 9.783, 16.136], [0.533, 0.688, 16.107], [-1.8, 7.632, 17.066], [2.8, 7.677, 17.038], [-2.958, 4.639, 17.059], [1.534, 4.68, 17.182], [-0.676, 5.707, 18.108], [3.904, 5.68, 18.099], [0.504, 8.734, 18.107], [0.489, 2.605, 18.086], [-1.783, 3.562, 19.052], [-1.771, 9.67, 19.024], [-2.949, 6.612, 19.077], [1.624, 6.612, 19.033], [0.49, 10.612, 19.985], [0.508, 4.492, 19.959], [-0.655, 7.545, 20.004], [-0.67, 1.423, 19.982], [1.579, 8.604, 21.044], [1.612, 2.49, 21.048], [-1.779, 5.58, 21.103], [2.787, 5.544, 21.058]]}, "structure_relaxed_in_r2scan": {"lattice_angstrom": [[4.557, 6.128, 0.0], [-4.557, 6.128, 0.0], [-0.682, 1.099, 37.608]], "species": ["Ti", "Ti", "Ti", "Ti", "Si", "Si", "Si", "Si", "Si", "Si", "Si", "Ti", "Ti", "Ti", "Ti", "Ti", "O", "O", "O", "O", "O", "O", "O", "Ga", "Ga", "O", "O", "Ga", "Ga", "Ga", "Ga", "O", "O", "O", "O", "O", "O", "Ga", "Ga", "Ga", "O", "O", "O", "Ga", "Ga", "Ga", "O", "O", "O", "O", "O", "O", "Ga", "Ga", "Ga", "O", "O", "O", "Ga", "Ga", "Ga", "O", "O", "O", "O", "O", "O", "Ga", "Ga", "Ga", "O", "O", "O", "Ga", "Ga", "Ga", "O", "O", "O", "O", "O", "O", "Ga", "Ga", "Ga", "O", "O", "O", "Ga", "Ga", "Ga", "O", "O", "O", "O", "O", "O", "Ga", "Ga", "Ga", "O", "O", "O", "Ga", "Ga", "Ga", "O", "O", "O", "O", "O", "O", "Ga", "Ga", "Ga", "O", "O", "O", "Ga", "Ga", "Ga", "O", "O", "O", "O", "O", "O", "Ga", "Ga", "Ga", "O", "O", "Ga", "Ga", "Ga", "O", "O", "O", "O", "O", "O", "O", "Ti", "Ti", "Ti", "O", "Ti", "Ti", "Si", "Si", "Si", "Si", "Si", "Si", "Si", "Si", "Ti", "Ti", "Ti", "Ti", "Si", "Si", "Si", "Si", "Si", "Si", "Si", "Si", "Ti", "Ti", "Ti", "Ti", "Si", "Si", "Si", "Si", "Si", "Si", "Si", "Si"], "cartesian_positions_angstrom": [[-0.131, 2.428, -15.75], [-0.094, 8.462, -15.653], [-3.466, 5.589, -15.793], [1.041, 5.472, -15.643], [3.27, 6.568, -14.848], [2.046, 3.221, -14.807], [-2.37, 3.536, -14.833], [-1.204, 6.34, -14.379], [-0.405, 10.532, -14.323], [-3.634, 7.432, -13.71], [1.024, 7.181, -13.587], [-1.181, 8.681, -12.807], [-1.344, 2.305, -12.961], [2.839, 5.494, -12.511], [-2.955, 5.276, -12.562], [0.025, 5.261, -12.34], [-0.025, 10.143, -11.779], [1.595, 4.053, -11.823], [-1.462, 3.903, -11.759], [3.058, 6.298, -10.725], [-2.988, 6.041, -10.695], [0.008, 6.098, -10.64], [-1.477, 8.395, -10.163], [0.052, 9.47, -10.088], [1.556, 3.326, -10.136], [0.056, 2.296, -9.946], [1.539, 8.435, -9.866], [-1.486, 3.292, -9.998], [0.049, 0.377, -9.626], [1.55, 6.535, -9.536], [-1.522, 6.511, -9.559], [0.003, 10.786, -8.786], [1.558, 4.641, -8.816], [-1.496, 4.639, -8.752], [3.047, 6.73, -8.12], [-3.011, 6.735, -8.145], [0.01, 6.73, -8.125], [3.052, 4.854, -7.422], [0.01, 4.85, -7.404], [-3.03, 4.855, -7.396], [-1.508, 9.043, -7.172], [0.005, 2.924, -7.119], [1.527, 9.061, -7.093], [3.045, 8.052, -6.807], [-3.03, 8.061, -6.822], [0.009, 8.058, -6.812], [-1.511, 5.225, -6.247], [0.006, 11.344, -6.254], [1.53, 5.197, -6.261], [3.04, 7.616, -5.025], [-0.0, 7.623, -5.03], [-3.035, 7.63, -5.036], [-1.519, 4.751, -4.484], [0.0, 10.878, -4.484], [1.519, 4.751, -4.484], [-1.519, 9.885, -4.196], [0.0, 3.757, -4.196], [1.519, 9.885, -4.196], [-1.519, 7.976, -3.866], [0.0, 1.848, -3.866], [1.519, 7.976, -3.866], [-1.519, 6.085, -3.178], [0.0, 12.213, -3.178], [1.519, 6.085, -3.178], [3.038, 8.141, -2.462], [0.0, 8.141, -2.462], [-3.038, 8.141, -2.462], [3.038, 6.251, -1.775], [0.0, 6.251, -1.775], [-3.038, 6.251, -1.775], [3.038, 4.341, -1.445], [0.0, 4.341, -1.445], [-3.038, 4.341, -1.445], [-1.519, 3.348, -1.156], [0.0, 9.476, -1.156], [1.519, 3.348, -1.156], [-1.519, 6.604, -0.616], [0.0, 0.476, -0.616], [1.519, 6.604, -0.616], [-1.519, 2.88, 0.616], [0.0, 9.008, 0.616], [1.519, 2.88, 0.616], [-1.519, 6.136, 1.156], [0.0, 0.008, 1.156], [1.519, 6.136, 1.156], [3.038, 5.143, 1.445], [0.0, 5.143, 1.445], [-3.038, 5.143, 1.445], [-1.519, 9.361, 1.775], [0.0, 3.233, 1.775], [1.519, 9.361, 1.775], [-1.519, 7.471, 2.462], [0.0, 1.343, 2.462], [1.519, 7.471, 2.462], [-1.519, 3.399, 3.178], [0.0, 9.527, 3.178], [1.519, 3.399, 3.178], [3.038, 7.636, 3.866], [0.0, 7.636, 3.866], [-3.038, 7.636, 3.866], [3.038, 5.727, 4.196], [0.0, 5.727, 4.196], [-3.038, 5.727, 4.196], [-1.519, 4.734, 4.484], [0.0, 10.861, 4.484], [1.519, 4.734, 4.484], [-1.519, 7.973, 5.036], [0.004, 1.851, 5.029], [1.522, 7.988, 5.017], [-1.506, 4.268, 6.256], [0.009, 10.374, 6.245], [1.531, 4.242, 6.245], [1.534, 7.527, 6.792], [0.012, 1.391, 6.807], [-1.508, 7.521, 6.821], [3.05, 6.522, 7.088], [0.017, 6.533, 7.101], [-3.028, 6.534, 7.158], [3.053, 4.6, 7.406], [0.019, 4.614, 7.41], [-3.03, 4.595, 7.417], [1.553, 8.846, 8.095], [0.028, 2.716, 8.123], [-1.515, 8.84, 8.149], [0.026, 10.914, 8.775], [1.531, 4.808, 8.764], [-1.494, 4.808, 8.808], [-1.49, 2.894, 9.486], [-0.016, 9.06, 9.628], [1.578, 2.924, 9.577], [3.089, 7.128, 9.887], [-0.003, 7.131, 9.939], [1.552, 6.153, 10.027], [0.018, 12.213, 10.102], [-1.489, 6.082, 10.163], [-3.005, 7.143, 10.146], [1.58, 9.36, 10.625], [0.035, 3.31, 10.655], [-1.53, 9.525, 10.711], [0.116, 11.468, 11.767], [1.504, 5.514, 11.769], [-1.574, 5.357, 11.896], [1.63, 9.88, 12.495], [0.001, 4.083, 12.366], [-1.508, 10.279, 12.625], [0.033, 8.514, 12.663], [-3.082, 6.476, 12.915], [1.276, 6.956, 13.141], [-1.14, 2.24, 13.708], [-0.921, 8.028, 14.06], [1.275, 2.579, 14.136], [0.427, 11.029, 14.422], [1.187, 4.827, 14.672], [3.002, 6.211, 14.761], [-1.897, 5.926, 15.1], [1.489, 8.981, 15.18], [-0.777, 3.759, 15.946], [0.345, 6.891, 15.962], [-0.986, 9.849, 15.983], [0.419, 0.85, 15.929], [-1.918, 7.737, 17.0], [2.675, 7.773, 16.968], [-3.109, 4.756, 16.927], [1.384, 4.775, 17.114], [-0.816, 5.803, 18.027], [3.78, 5.793, 17.982], [0.365, 8.851, 17.98], [0.38, 2.71, 17.976], [-1.933, 3.683, 18.932], [-1.892, 9.785, 18.909], [-3.083, 6.721, 18.981], [1.48, 6.709, 18.929], [0.368, 10.716, 19.894], [0.362, 4.583, 19.862], [-0.789, 7.673, 19.926], [-0.828, 1.56, 19.844], [1.456, 8.692, 20.903], [1.524, 2.644, 20.936], [-1.865, 5.694, 20.96], [2.656, 5.593, 20.889]]}}, {"contact_face": "(100)", "contact_strains_percent": [4.9, 1.2], "area_angstrom2": 74.5, "formula": "Ga64O104Si47Ti25", "electron_barrier_eV": -0.04, "hole_barrier_eV": 4.23, "interface_energy_J_per_m2": -0.39, "rough_electron_barriers_at_the_semiconductors_upper_and_lower_faces_from_the_field_in_its_middle_eV": [0.12, -0.21], "k_mesh": [4, 2, 1], "largest_force_eV_per_angstrom": 0.088, "relaxation_settled": true, "thickest_mixed_layer_angstrom": 0.0, "contact_atoms": 72, "contact_atoms_over_3.6_angstrom_from_the_semiconductors": 42, "structure_from_the_learned_potential": {"lattice_angstrom": [[-6.077, 0.0, 0.0], [0.0, -12.256, 0.0], [3.026, -3.602, 38.454]], "species": ["Si", "Si", "Ti", "Si", "Ti", "Si", "Si", "Si", "Si", "Ti", "Ti", "Si", "Si", "Si", "Ti", "Si", "Ti", "Si", "O", "O", "O", "O", "O", "O", "O", "O", "Ga", "Ga", "Ga", "O", "O", "O", "O", "Ga", "Ga", "Ga", "Ga", "Ga", "O", "O", "O", "O", "O", "O", "O", "O", "Ga", "Ga", "Ga", "Ga", "O", "O", "O", "O", "Ga", "Ga", "Ga", "Ga", "O", "O", "O", "O", "O", "O", "O", "O", "Ga", "Ga", "Ga", "Ga", "O", "O", "O", "O", "Ga", "Ga", "Ga", "Ga", "O", "O", "O", "O", "O", "O", "O", "O", "Ga", "Ga", "Ga", "Ga", "O", "O", "O", "O", "Ga", "Ga", "Ga", "Ga", "O", "O", "O", "O", "O", "O", "O", "O", "Ga", "Ga", "Ga", "Ga", "O", "O", "O", "O", "Ga", "Ga", "Ga", "Ga", "O", "O", "O", "O", "O", "O", "O", "O", "Ga", "Ga", "Ga", "Ga", "O", "O", "O", "O", "Ga", "Ga", "Ga", "Ga", "O", "O", "O", "O", "O", "O", "O", "O", "Ga", "Ga", "Ga", "Ga", "O", "O", "O", "O", "Ga", "Ga", "Ga", "Ga", "O", "O", "O", "O", "O", "O", "O", "O", "Ga", "Ga", "Ga", "Ga", "O", "O", "O", "Ga", "O", "Ga", "Ga", "Ga", "O", "O", "O", "O", "O", "O", "O", "O", "Si", "Ti", "Ti", "Ti", "Si", "Si", "Ti", "Ti", "Si", "Si", "Si", "Si", "Si", "Si", "Si", "Ti", "Ti", "Si", "Si", "Si", "Ti", "Ti", "Si", "Si", "Ti", "Ti", "Si", "Si", "Si", "Si", "Si", "Si", "Ti", "Ti", "Si", "Si", "Ti", "Ti", "Si", "Si", "Si", "Si", "Si", "Si", "Ti", "Ti", "Si", "Si", "Ti", "Ti", "Si", "Si", "Si", "Si"], "cartesian_positions_angstrom": [[-4.76, -11.144, -15.253], [-4.971, -4.672, -15.185], [-0.967, -2.831, -15.154], [-2.981, -0.731, -15.083], [-0.953, -8.852, -15.019], [-3.03, -6.974, -15.006], [-5.547, -6.803, -14.142], [-6.038, -0.844, -13.931], [-2.254, -10.912, -13.92], [-3.862, -2.723, -13.884], [-4.125, -9.04, -13.868], [-2.051, -4.786, -13.793], [0.015, -10.593, -13.366], [-6.049, -3.39, -12.89], [-4.108, -12.109, -12.658], [-0.144, -5.601, -12.299], [-2.828, -6.922, -12.261], [-1.435, -1.016, -12.09], [-4.165, -8.278, -11.968], [-2.946, -1.844, -11.954], [-1.49, -8.003, -11.785], [-0.433, -2.32, -11.563], [-4.497, -12.123, -10.763], [-1.449, -12.297, -10.743], [-3.108, -6.013, -10.675], [-0.072, -5.942, -10.673], [-4.483, -8.917, -10.248], [-3.114, -2.721, -10.23], [-1.461, -8.889, -10.176], [-6.026, -9.915, -10.093], [-4.592, -3.782, -9.996], [-2.96, -9.94, -10.0], [-1.682, -3.827, -9.838], [-0.103, -2.914, -9.816], [-6.007, -11.798, -9.567], [-3.015, -11.808, -9.514], [-4.59, -5.69, -9.471], [-1.596, -5.7, -9.435], [-4.585, -7.597, -8.913], [-3.043, -1.437, -8.879], [-1.522, -7.578, -8.84], [-6.058, -1.42, -8.789], [-1.495, -11.625, -8.195], [-4.546, -11.623, -8.163], [-0.011, -5.487, -8.136], [-3.084, -5.535, -8.097], [-0.013, -7.44, -7.428], [-4.549, -1.261, -7.405], [-1.505, -1.25, -7.402], [-3.052, -7.438, -7.401], [-0.009, -9.352, -7.219], [-4.561, -3.194, -7.188], [-3.043, -9.345, -7.194], [-1.497, -3.183, -7.158], [-1.524, -10.319, -6.817], [-4.566, -10.306, -6.806], [-3.032, -4.158, -6.803], [-6.067, -4.184, -6.768], [-4.578, -7.089, -6.296], [-3.029, -0.912, -6.287], [-1.522, -7.068, -6.286], [0.01, -0.893, -6.267], [-4.559, -10.771, -5.055], [-3.039, -4.638, -5.055], [-1.521, -10.774, -5.061], [0.003, -4.664, -5.035], [-4.557, -7.505, -4.484], [-3.038, -1.377, -4.484], [-1.519, -7.505, -4.484], [0.0, -1.377, -4.484], [-4.557, -2.371, -4.196], [-3.038, -8.498, -4.196], [-1.519, -2.371, -4.196], [0.0, -8.498, -4.196], [-4.557, -4.28, -3.866], [-3.038, -10.408, -3.866], [-1.519, -4.28, -3.866], [0.0, -10.408, -3.866], [-4.557, -6.171, -3.178], [-3.038, -0.043, -3.178], [-1.519, -6.171, -3.178], [0.0, -0.043, -3.178], [-4.557, -10.242, -2.462], [-3.038, -4.115, -2.462], [-1.519, -10.242, -2.462], [0.0, -4.115, -2.462], [-4.557, -12.133, -1.775], [-3.038, -6.005, -1.775], [-1.519, -12.133, -1.775], [0.0, -6.005, -1.775], [-4.557, -1.787, -1.445], [-3.038, -7.915, -1.445], [-1.519, -1.787, -1.445], [0.0, -7.915, -1.445], [-4.557, -8.908, -1.156], [-3.038, -2.78, -1.156], [-1.519, -8.908, -1.156], [0.0, -2.78, -1.156], [-4.557, -5.652, -0.616], [-3.038, -11.78, -0.616], [-1.519, -5.652, -0.616], [0.0, -11.78, -0.616], [-4.557, -9.376, 0.616], [-3.038, -3.248, 0.616], [-1.519, -9.376, 0.616], [0.0, -3.248, 0.616], [-4.557, -6.119, 1.156], [-3.038, -12.247, 1.156], [-1.519, -6.119, 1.156], [0.0, -12.247, 1.156], [-4.557, -0.985, 1.445], [-3.038, -7.113, 1.445], [-1.519, -0.985, 1.445], [0.0, -7.113, 1.445], [-4.557, -2.894, 1.775], [-3.038, -9.022, 1.775], [-1.519, -2.894, 1.775], [0.0, -9.022, 1.775], [-4.557, -4.785, 2.462], [-3.038, -10.913, 2.462], [-1.519, -4.785, 2.462], [0.0, -10.913, 2.462], [-4.557, -8.857, 3.178], [-3.038, -2.729, 3.178], [-1.519, -8.857, 3.178], [0.0, -2.729, 3.178], [-4.557, -10.747, 3.866], [-3.038, -4.619, 3.866], [-1.519, -10.747, 3.866], [0.0, -4.619, 3.866], [-4.557, -0.401, 4.196], [-3.038, -6.529, 4.196], [-1.519, -0.401, 4.196], [0.0, -6.529, 4.196], [-4.557, -7.522, 4.484], [-3.038, -1.394, 4.484], [-1.519, -7.522, 4.484], [0.0, -1.394, 4.484], [-4.557, -4.263, 5.06], [-3.036, -10.385, 5.053], [-1.522, -4.244, 5.042], [0.004, -10.372, 5.041], [-4.577, -7.958, 6.28], [-3.024, -1.834, 6.31], [-1.537, -7.981, 6.266], [0.016, -1.878, 6.271], [-1.53, -4.711, 6.788], [-6.063, -10.848, 6.788], [-4.564, -4.737, 6.814], [-3.017, -10.87, 6.806], [-1.493, -11.86, 7.129], [-4.547, -11.843, 7.148], [-0.02, -5.706, 7.176], [-3.038, -5.705, 7.18], [-0.023, -7.635, 7.392], [-3.06, -7.624, 7.393], [-4.549, -1.488, 7.413], [-1.491, -1.512, 7.422], [-3.082, -9.502, 8.106], [-0.025, -9.508, 8.112], [-4.501, -3.382, 8.144], [-1.511, -3.404, 8.146], [-1.554, -7.487, 8.81], [-6.044, -1.371, 8.816], [-4.562, -7.475, 8.9], [-3.007, -1.318, 9.036], [-4.626, -9.356, 9.457], [-5.94, -3.235, 9.504], [-2.984, -3.226, 9.528], [-1.638, -9.329, 9.52], [-1.624, -11.19, 9.752], [-4.66, -11.237, 9.837], [-5.944, -5.127, 9.895], [-1.437, -6.053, 9.938], [-3.016, -5.145, 9.973], [-0.114, -12.193, 9.985], [-4.492, -6.203, 10.259], [-3.099, -12.153, 10.275], [-1.38, -3.068, 10.688], [-0.114, -8.972, 10.706], [-3.176, -9.164, 10.787], [-4.432, -2.975, 10.826], [-0.599, -0.546, 11.59], [-1.336, -6.679, 11.68], [-4.67, -6.902, 11.99], [-3.334, -11.804, 12.124], [-1.227, -3.361, 12.312], [-0.08, -8.146, 12.343], [-3.546, -9.902, 12.514], [-4.199, -3.164, 12.73], [-1.814, -5.602, 12.917], [-0.079, -1.254, 12.951], [-4.055, -6.385, 13.844], [-3.968, -0.253, 13.905], [-5.764, -10.41, 13.904], [-2.04, -8.554, 14.042], [-5.895, -4.515, 14.067], [-2.166, -2.134, 14.079], [-4.984, -8.407, 15.06], [-3.12, -4.298, 15.114], [-2.952, -10.534, 15.142], [-0.908, -0.213, 15.176], [-0.955, -6.488, 15.151], [-4.909, -2.333, 15.203], [-3.046, -1.174, 16.377], [-3.051, -7.386, 16.278], [-0.894, -9.507, 16.283], [-0.981, -3.344, 16.232], [-4.914, -11.564, 16.336], [-4.909, -5.505, 16.331], [-3.981, -3.35, 17.462], [-3.968, -9.47, 17.476], [-1.871, -11.557, 17.528], [-1.888, -5.458, 17.454], [-6.081, -1.24, 17.484], [-6.071, -7.408, 17.484], [-6.077, -4.31, 18.618], [-6.04, -10.434, 18.686], [-3.981, -0.269, 18.698], [-3.978, -6.423, 18.654], [-1.895, -2.393, 18.649], [-1.884, -8.537, 18.674], [-0.942, -6.41, 19.814], [-0.932, -0.297, 19.841], [-4.934, -2.404, 19.819], [-4.937, -8.526, 19.843], [-3.022, -4.313, 19.823], [-3.01, -10.416, 19.868], [-3.042, -7.384, 20.991], [-3.07, -1.255, 21.012], [-0.92, -3.382, 20.99], [-0.917, -9.506, 21.064], [-4.922, -5.423, 20.982], [-4.907, -11.54, 21.034], [-4.012, -9.445, 22.291], [-3.989, -3.331, 22.241], [-1.883, -5.481, 22.163], [-1.874, -11.689, 22.137], [-6.064, -7.37, 22.148], [-6.03, -1.219, 22.162]]}, "structure_relaxed_in_r2scan": {"lattice_angstrom": [[-6.077, 0.0, 0.0], [0.0, -12.256, 0.0], [3.019, -3.605, 38.465]], "species": ["Si", "Si", "Ti", "Si", "Ti", "Si", "Si", "Si", "Si", "Ti", "Ti", "Si", "Si", "Si", "Ti", "Si", "Ti", "Si", "O", "O", "O", "O", "O", "O", "O", "O", "Ga", "Ga", "Ga", "O", "O", "O", "O", "Ga", "Ga", "Ga", "Ga", "Ga", "O", "O", "O", "O", "O", "O", "O", "O", "Ga", "Ga", "Ga", "Ga", "O", "O", "O", "O", "Ga", "Ga", "Ga", "Ga", "O", "O", "O", "O", "O", "O", "O", "O", "Ga", "Ga", "Ga", "Ga", "O", "O", "O", "O", "Ga", "Ga", "Ga", "Ga", "O", "O", "O", "O", "O", "O", "O", "O", "Ga", "Ga", "Ga", "Ga", "O", "O", "O", "O", "Ga", "Ga", "Ga", "Ga", "O", "O", "O", "O", "O", "O", "O", "O", "Ga", "Ga", "Ga", "Ga", "O", "O", "O", "O", "Ga", "Ga", "Ga", "Ga", "O", "O", "O", "O", "O", "O", "O", "O", "Ga", "Ga", "Ga", "Ga", "O", "O", "O", "O", "Ga", "Ga", "Ga", "Ga", "O", "O", "O", "O", "O", "O", "O", "O", "Ga", "Ga", "Ga", "Ga", "O", "O", "O", "O", "Ga", "Ga", "Ga", "Ga", "O", "O", "O", "O", "O", "O", "O", "O", "Ga", "Ga", "Ga", "Ga", "O", "O", "O", "Ga", "O", "Ga", "Ga", "Ga", "O", "O", "O", "O", "O", "O", "O", "O", "Si", "Ti", "Ti", "Ti", "Si", "Si", "Ti", "Ti", "Si", "Si", "Si", "Si", "Si", "Si", "Si", "Ti", "Ti", "Si", "Si", "Si", "Ti", "Ti", "Si", "Si", "Ti", "Ti", "Si", "Si", "Si", "Si", "Si", "Si", "Ti", "Ti", "Si", "Si", "Ti", "Ti", "Si", "Si", "Si", "Si", "Si", "Si", "Ti", "Ti", "Si", "Si", "Ti", "Ti", "Si", "Si", "Si", "Si"], "cartesian_positions_angstrom": [[-4.787, -11.082, -15.266], [-4.975, -4.654, -15.171], [-0.996, -2.798, -15.168], [-3.002, -0.72, -15.106], [-0.919, -8.91, -15.018], [-3.001, -7.046, -15.019], [-5.571, -6.835, -14.112], [-5.961, -0.873, -13.978], [-2.256, -10.96, -13.849], [-3.864, -2.694, -13.812], [-4.138, -9.041, -13.801], [-2.074, -4.751, -13.796], [0.038, -10.652, -13.316], [-6.115, -3.319, -12.924], [-4.098, -12.192, -12.64], [-0.222, -5.566, -12.303], [-2.75, -6.94, -12.331], [-1.522, -0.894, -12.154], [-4.124, -8.262, -11.913], [-2.996, -1.838, -11.918], [-1.421, -8.003, -11.743], [-0.506, -2.261, -11.582], [-4.487, -12.147, -10.699], [-1.456, -12.295, -10.685], [-3.097, -6.017, -10.663], [-0.06, -5.879, -10.657], [-4.479, -8.923, -10.246], [-3.1, -2.71, -10.22], [-1.465, -8.898, -10.172], [-6.019, -9.908, -9.997], [-4.584, -3.748, -9.935], [-2.96, -9.93, -9.901], [-1.672, -3.798, -9.773], [-0.1, -2.876, -9.89], [-5.998, -11.807, -9.582], [-3.006, -11.811, -9.518], [-4.572, -5.682, -9.514], [-1.61, -5.695, -9.475], [-4.582, -7.597, -8.874], [-3.034, -1.444, -8.823], [-1.521, -7.576, -8.81], [-6.059, -1.439, -8.76], [-1.497, -11.632, -8.149], [-4.548, -11.632, -8.117], [-0.003, -5.497, -8.115], [-3.078, -5.529, -8.078], [-0.01, -7.419, -7.443], [-4.546, -1.257, -7.411], [-1.507, -1.252, -7.412], [-3.052, -7.424, -7.42], [-0.011, -9.329, -7.131], [-4.555, -3.183, -7.106], [-3.045, -9.325, -7.109], [-1.499, -3.176, -7.075], [-1.526, -10.316, -6.817], [-4.568, -10.306, -6.807], [-3.028, -4.164, -6.805], [-6.065, -4.189, -6.781], [-4.574, -7.074, -6.271], [-3.028, -0.905, -6.258], [-1.523, -7.055, -6.263], [0.009, -0.892, -6.245], [-4.559, -10.757, -5.028], [-3.038, -4.631, -5.028], [-1.52, -10.759, -5.033], [0.004, -4.648, -5.015], [-4.557, -7.505, -4.484], [-3.038, -1.377, -4.484], [-1.519, -7.505, -4.484], [0.0, -1.377, -4.484], [-4.557, -2.371, -4.196], [-3.038, -8.498, -4.196], [-1.519, -2.371, -4.196], [0.0, -8.498, -4.196], [-4.557, -4.28, -3.866], [-3.038, -10.408, -3.866], [-1.519, -4.28, -3.866], [0.0, -10.408, -3.866], [-4.557, -6.171, -3.178], [-3.038, -0.043, -3.178], [-1.519, -6.171, -3.178], [0.0, -0.043, -3.178], [-4.557, -10.242, -2.462], [-3.038, -4.115, -2.462], [-1.519, -10.242, -2.462], [0.0, -4.115, -2.462], [-4.557, -12.133, -1.775], [-3.038, -6.005, -1.775], [-1.519, -12.133, -1.775], [0.0, -6.005, -1.775], [-4.557, -1.787, -1.445], [-3.038, -7.915, -1.445], [-1.519, -1.787, -1.445], [0.0, -7.915, -1.445], [-4.557, -8.908, -1.156], [-3.038, -2.78, -1.156], [-1.519, -8.908, -1.156], [0.0, -2.78, -1.156], [-4.557, -5.652, -0.616], [-3.038, -11.78, -0.616], [-1.519, -5.652, -0.616], [0.0, -11.78, -0.616], [-4.557, -9.376, 0.616], [-3.038, -3.248, 0.616], [-1.519, -9.376, 0.616], [0.0, -3.248, 0.616], [-4.557, -6.119, 1.156], [-3.038, -12.247, 1.156], [-1.519, -6.119, 1.156], [0.0, -12.247, 1.156], [-4.557, -0.985, 1.445], [-3.038, -7.113, 1.445], [-1.519, -0.985, 1.445], [0.0, -7.113, 1.445], [-4.557, -2.894, 1.775], [-3.038, -9.022, 1.775], [-1.519, -2.894, 1.775], [0.0, -9.022, 1.775], [-4.557, -4.785, 2.462], [-3.038, -10.913, 2.462], [-1.519, -4.785, 2.462], [0.0, -10.913, 2.462], [-4.557, -8.857, 3.178], [-3.038, -2.729, 3.178], [-1.519, -8.857, 3.178], [0.0, -2.729, 3.178], [-4.557, -10.747, 3.866], [-3.038, -4.619, 3.866], [-1.519, -10.747, 3.866], [0.0, -4.619, 3.866], [-4.557, -0.401, 4.196], [-3.038, -6.529, 4.196], [-1.519, -0.401, 4.196], [0.0, -6.529, 4.196], [-4.557, -7.522, 4.484], [-3.038, -1.394, 4.484], [-1.519, -7.522, 4.484], [0.0, -1.394, 4.484], [-4.558, -4.274, 5.031], [-3.034, -10.401, 5.029], [-1.522, -4.259, 5.016], [0.004, -10.391, 5.017], [-4.573, -7.97, 6.254], [-3.021, -1.843, 6.28], [-1.534, -7.991, 6.244], [0.017, -1.882, 6.249], [-1.534, -4.719, 6.787], [-6.056, -10.851, 6.795], [-4.568, -4.743, 6.812], [-3.011, -10.859, 6.819], [-1.491, -11.87, 7.063], [-4.538, -11.859, 7.066], [-0.021, -5.724, 7.097], [-3.043, -5.724, 7.096], [-0.018, -7.655, 7.405], [-3.06, -7.646, 7.409], [-4.542, -1.493, 7.419], [-1.492, -1.516, 7.433], [-3.072, -9.503, 8.092], [-0.006, -9.51, 8.079], [-4.503, -3.384, 8.103], [-1.515, -3.403, 8.11], [-1.549, -7.482, 8.78], [-6.042, -1.372, 8.791], [-4.555, -7.468, 8.85], [-2.998, -1.32, 8.974], [-4.65, -9.354, 9.499], [-5.912, -3.231, 9.523], [-2.974, -3.236, 9.519], [-1.636, -9.317, 9.59], [-1.616, -11.199, 9.71], [-4.651, -11.264, 9.758], [-5.939, -5.139, 9.816], [-1.428, -6.061, 9.94], [-3.007, -5.161, 9.878], [-0.105, -12.192, 9.993], [-4.485, -6.195, 10.234], [-3.09, -12.153, 10.262], [-1.376, -3.097, 10.664], [-0.094, -8.953, 10.68], [-3.185, -9.187, 10.766], [-4.42, -2.99, 10.768], [-0.625, -0.581, 11.561], [-1.335, -6.684, 11.66], [-4.631, -6.9, 11.939], [-3.388, -11.807, 12.082], [-1.222, -3.386, 12.306], [-0.034, -8.1, 12.421], [-3.544, -9.942, 12.536], [-4.183, -3.188, 12.707], [-1.792, -5.631, 12.924], [-0.12, -1.285, 12.942], [-4.073, -6.355, 13.791], [-4.022, -0.251, 13.865], [-5.811, -10.395, 13.907], [-2.0, -8.591, 14.056], [-5.878, -4.519, 14.042], [-2.224, -2.106, 14.025], [-4.985, -8.373, 15.047], [-3.125, -4.292, 15.1], [-2.959, -10.559, 15.156], [-0.91, -0.236, 15.142], [-0.948, -6.462, 15.136], [-4.941, -2.327, 15.176], [-3.012, -1.228, 16.379], [-3.026, -7.406, 16.273], [-0.896, -9.511, 16.277], [-0.998, -3.319, 16.217], [-4.946, -11.564, 16.338], [-4.956, -5.459, 16.341], [-3.98, -3.352, 17.46], [-3.982, -9.47, 17.462], [-1.907, -11.523, 17.522], [-1.919, -5.412, 17.461], [-6.057, -1.276, 17.501], [-6.046, -7.436, 17.482], [-6.052, -4.341, 18.619], [-6.01, -10.477, 18.682], [-3.978, -0.275, 18.683], [-3.987, -6.426, 18.639], [-1.922, -2.362, 18.649], [-1.948, -8.48, 18.659], [-0.964, -6.408, 19.819], [-0.929, -0.289, 19.856], [-4.963, -2.382, 19.823], [-4.995, -8.484, 19.85], [-3.014, -4.338, 19.824], [-2.978, -10.452, 19.862], [-3.027, -7.415, 21.008], [-3.031, -1.304, 21.0], [-0.94, -3.373, 21.002], [-0.928, -9.502, 21.088], [-4.98, -5.382, 20.972], [-4.936, -11.514, 21.046], [-4.021, -9.449, 22.322], [-4.004, -3.334, 22.256], [-1.914, -5.455, 22.174], [-1.904, -11.664, 22.144], [-6.053, -7.391, 22.166], [-5.998, -1.254, 22.165]]}}, {"contact_face": "(011)", "contact_strains_percent": [3.5, -4.7], "area_angstrom2": 55.9, "formula": "Ga48O78Si32Ti21", "electron_barrier_eV": -0.01, "hole_barrier_eV": 4.19, "interface_energy_J_per_m2": -0.42, "rough_electron_barriers_at_the_semiconductors_upper_and_lower_faces_from_the_field_in_its_middle_eV": [-0.06, 0.05], "k_mesh": [4, 4, 1], "largest_force_eV_per_angstrom": 0.115, "relaxation_settled": true, "thickest_mixed_layer_angstrom": 0.0, "contact_atoms": 53, "contact_atoms_over_3.6_angstrom_from_the_semiconductors": 32, "structure_from_the_learned_potential": {"lattice_angstrom": [[4.557, 6.128, 0.0], [-4.557, 6.128, 0.0], [2.534, -0.816, 37.432]], "species": ["Ti", "Ti", "Ti", "Ti", "Si", "Si", "Si", "Si", "Si", "Si", "Si", "Si", "Ti", "Ti", "Ti", "Ti", "Ti", "O", "O", "O", "O", "O", "O", "O", "Ga", "Ga", "O", "O", "Ga", "Ga", "Ga", "Ga", "O", "O", "O", "O", "O", "O", "Ga", "Ga", "Ga", "O", "O", "O", "Ga", "Ga", "Ga", "O", "O", "O", "O", "O", "O", "Ga", "Ga", "Ga", "O", "O", "O", "Ga", "Ga", "Ga", "O", "O", "O", "O", "O", "O", "Ga", "Ga", "Ga", "O", "O", "O", "Ga", "Ga", "Ga", "O", "O", "O", "O", "O", "O", "Ga", "Ga", "Ga", "O", "O", "O", "Ga", "Ga", "Ga", "O", "O", "O", "O", "O", "O", "Ga", "Ga", "Ga", "O", "O", "O", "Ga", "Ga", "Ga", "O", "O", "O", "O", "O", "O", "Ga", "Ga", "Ga", "O", "O", "O", "Ga", "Ga", "Ga", "O", "O", "O", "O", "O", "O", "Ga", "Ga", "Ga", "O", "Ga", "Ga", "O", "O", "Ga", "O", "O", "O", "O", "O", "Ti", "O", "Ti", "Ti", "Ti", "Si", "Si", "Si", "Si", "Si", "Si", "Si", "Si", "Ti", "Ti", "Ti", "Ti", "Si", "Si", "Si", "Si", "Si", "Si", "Si", "Si", "Ti", "Ti", "Ti", "Ti", "Si", "Si", "Si", "Si", "Si", "Si", "Si", "Si"], "cartesian_positions_angstrom": [[-1.829, 8.349, -16.016], [2.754, 8.28, -15.876], [-0.646, 5.303, -15.78], [3.889, 5.321, -15.671], [0.606, 1.387, -15.207], [-2.929, 4.237, -14.883], [1.641, 4.259, -14.859], [1.455, 6.575, -14.276], [-0.605, 3.31, -14.111], [-0.638, 9.337, -14.034], [-1.232, 6.97, -13.902], [-0.679, 1.041, -13.328], [1.574, 2.493, -13.003], [1.624, 8.801, -12.777], [-3.1, 5.589, -12.501], [0.006, 5.198, -12.484], [3.006, 5.049, -12.414], [-1.71, 4.169, -11.807], [0.212, 10.268, -11.776], [1.456, 3.958, -11.651], [-3.038, 6.35, -10.754], [-0.008, 6.084, -10.751], [3.03, 5.965, -10.67], [1.537, 8.377, -10.3], [-1.527, 3.369, -10.129], [0.03, 9.47, -10.098], [-1.481, 8.447, -10.033], [-0.057, 2.296, -9.994], [1.504, 3.25, -9.919], [1.512, 6.476, -9.597], [-1.499, 6.539, -9.567], [-0.029, 0.391, -9.552], [-1.543, 4.671, -8.837], [0.046, 10.78, -8.817], [1.498, 4.646, -8.755], [0.012, 6.752, -8.195], [-3.037, 6.76, -8.171], [3.026, 6.732, -8.171], [-3.036, 4.852, -7.417], [-0.001, 4.853, -7.388], [3.034, 4.856, -7.381], [1.523, 9.034, -7.254], [-1.523, 9.05, -7.197], [0.0, 2.92, -7.183], [0.003, 8.065, -6.827], [3.037, 8.057, -6.823], [-3.039, 8.056, -6.802], [-1.522, 5.212, -6.28], [0.005, 11.336, -6.277], [1.515, 5.234, -6.26], [3.036, 7.617, -5.061], [0.0, 7.621, -5.066], [-3.038, 7.604, -5.049], [-1.519, 4.751, -4.484], [0.0, 10.878, -4.484], [1.519, 4.751, -4.484], [-1.519, 9.885, -4.196], [0.0, 3.757, -4.196], [1.519, 9.885, -4.196], [-1.519, 7.976, -3.866], [0.0, 1.848, -3.866], [1.519, 7.976, -3.866], [-1.519, 6.085, -3.178], [0.0, 12.213, -3.178], [1.519, 6.085, -3.178], [3.038, 8.141, -2.462], [0.0, 8.141, -2.462], [-3.038, 8.141, -2.462], [3.038, 6.251, -1.775], [0.0, 6.251, -1.775], [-3.038, 6.251, -1.775], [3.038, 4.341, -1.445], [0.0, 4.341, -1.445], [-3.038, 4.341, -1.445], [-1.519, 3.348, -1.156], [0.0, 9.476, -1.156], [1.519, 3.348, -1.156], [-1.519, 6.604, -0.616], [0.0, 0.476, -0.616], [1.519, 6.604, -0.616], [-1.519, 2.88, 0.616], [0.0, 9.008, 0.616], [1.519, 2.88, 0.616], [-1.519, 6.136, 1.156], [0.0, 0.008, 1.156], [1.519, 6.136, 1.156], [3.038, 5.143, 1.445], [0.0, 5.143, 1.445], [-3.038, 5.143, 1.445], [-1.519, 9.361, 1.775], [0.0, 3.233, 1.775], [1.519, 9.361, 1.775], [-1.519, 7.471, 2.462], [0.0, 1.343, 2.462], [1.519, 7.471, 2.462], [-1.519, 3.399, 3.178], [0.0, 9.527, 3.178], [1.519, 3.399, 3.178], [3.038, 7.636, 3.866], [0.0, 7.636, 3.866], [-3.038, 7.636, 3.866], [3.038, 5.727, 4.196], [0.0, 5.727, 4.196], [-3.038, 5.727, 4.196], [-1.519, 4.734, 4.484], [0.0, 10.861, 4.484], [1.519, 4.734, 4.484], [-1.521, 8.004, 5.067], [0.002, 1.878, 5.051], [1.518, 7.982, 5.063], [-1.505, 4.252, 6.256], [-0.004, 10.382, 6.265], [1.516, 4.314, 6.31], [0.003, 1.406, 6.796], [1.519, 7.508, 6.814], [-1.526, 7.584, 6.833], [3.049, 6.526, 7.177], [-3.036, 6.558, 7.195], [-0.018, 6.577, 7.246], [-3.029, 4.619, 7.352], [-0.007, 4.646, 7.418], [3.05, 4.598, 7.42], [1.506, 8.865, 8.129], [0.012, 2.739, 8.141], [-1.544, 8.886, 8.206], [-1.52, 4.828, 8.746], [0.031, 10.901, 8.8], [1.433, 4.815, 9.015], [-1.526, 2.877, 9.378], [0.052, 9.136, 9.654], [1.485, 2.976, 9.672], [2.998, 7.134, 9.857], [-1.516, 6.221, 9.92], [4.534, 6.166, 9.966], [-3.062, 7.195, 10.019], [0.007, 7.272, 10.148], [1.51, 6.176, 10.275], [1.719, 9.471, 10.745], [-0.174, 3.133, 10.798], [-1.519, 9.422, 10.815], [-1.257, 5.53, 11.609], [-0.214, 11.607, 11.654], [-1.476, 3.735, 12.086], [1.418, 5.953, 12.142], [-1.296, 10.143, 12.604], [-0.33, 6.92, 12.783], [-0.051, 0.738, 12.931], [0.93, 3.021, 13.687], [0.832, 9.107, 13.726], [2.123, 6.135, 13.754], [-2.432, 6.151, 14.028], [-1.462, 2.102, 14.58], [-0.336, 4.96, 14.66], [-1.461, 8.246, 14.726], [-0.275, 11.156, 14.826], [0.789, 7.192, 15.606], [1.951, 4.181, 15.677], [0.76, 1.142, 15.727], [-2.596, 4.129, 15.717], [-1.48, 6.295, 16.627], [3.045, 6.298, 16.637], [-0.319, 9.341, 16.643], [-0.335, 3.252, 16.647], [-2.607, 8.306, 17.696], [1.93, 8.299, 17.673], [-3.785, 5.236, 17.722], [0.766, 5.242, 17.694], [-0.337, 7.376, 18.658], [-0.349, 1.245, 18.652], [3.046, 4.307, 18.622], [-1.519, 4.294, 18.638], [0.789, 9.541, 19.599], [0.768, 3.368, 19.573], [-2.618, 6.427, 19.56], [1.953, 6.394, 19.585], [-0.373, 11.502, 20.615], [-0.346, 5.286, 20.638], [-1.581, 8.533, 20.576], [-1.56, 2.353, 20.66]]}, "structure_relaxed_in_r2scan": {"lattice_angstrom": [[4.557, 6.128, 0.0], [-4.557, 6.128, 0.0], [2.52, -0.87, 37.399]], "species": ["Ti", "Ti", "Ti", "Ti", "Si", "Si", "Si", "Si", "Si", "Si", "Si", "Si", "Ti", "Ti", "Ti", "Ti", "Ti", "O", "O", "O", "O", "O", "O", "O", "Ga", "Ga", "O", "O", "Ga", "Ga", "Ga", "Ga", "O", "O", "O", "O", "O", "O", "Ga", "Ga", "Ga", "O", "O", "O", "Ga", "Ga", "Ga", "O", "O", "O", "O", "O", "O", "Ga", "Ga", "Ga", "O", "O", "O", "Ga", "Ga", "Ga", "O", "O", "O", "O", "O", "O", "Ga", "Ga", "Ga", "O", "O", "O", "Ga", "Ga", "Ga", "O", "O", "O", "O", "O", "O", "Ga", "Ga", "Ga", "O", "O", "O", "Ga", "Ga", "Ga", "O", "O", "O", "O", "O", "O", "Ga", "Ga", "Ga", "O", "O", "O", "Ga", "Ga", "Ga", "O", "O", "O", "O", "O", "O", "Ga", "Ga", "Ga", "O", "O", "O", "Ga", "Ga", "Ga", "O", "O", "O", "O", "O", "O", "Ga", "Ga", "Ga", "O", "Ga", "Ga", "O", "O", "Ga", "O", "O", "O", "O", "O", "Ti", "O", "Ti", "Ti", "Ti", "Si", "Si", "Si", "Si", "Si", "Si", "Si", "Si", "Ti", "Ti", "Ti", "Ti", "Si", "Si", "Si", "Si", "Si", "Si", "Si", "Si", "Ti", "Ti", "Ti", "Ti", "Si", "Si", "Si", "Si", "Si", "Si", "Si", "Si"], "cartesian_positions_angstrom": [[-1.782, 8.364, -16.009], [2.774, 8.278, -15.837], [-0.616, 5.355, -15.75], [3.916, 5.343, -15.662], [0.676, 1.384, -15.148], [-2.907, 4.248, -14.875], [1.682, 4.272, -14.803], [1.463, 6.605, -14.319], [-0.582, 3.354, -14.098], [-0.602, 9.389, -14.013], [-1.165, 7.033, -13.868], [-0.681, 1.084, -13.332], [1.618, 2.514, -12.957], [1.639, 8.732, -12.783], [-3.148, 5.601, -12.562], [0.074, 5.196, -12.539], [2.966, 5.13, -12.444], [-1.717, 4.128, -11.825], [0.184, 10.246, -11.785], [1.472, 3.958, -11.618], [-3.053, 6.353, -10.749], [-0.022, 6.065, -10.714], [3.026, 5.991, -10.633], [1.524, 8.381, -10.241], [-1.536, 3.383, -10.146], [0.016, 9.484, -10.118], [-1.486, 8.453, -9.945], [-0.068, 2.316, -9.904], [1.498, 3.258, -9.905], [1.495, 6.483, -9.615], [-1.51, 6.528, -9.61], [-0.031, 0.399, -9.573], [-1.552, 4.665, -8.807], [0.035, 10.777, -8.793], [1.499, 4.645, -8.719], [0.004, 6.744, -8.157], [-3.045, 6.755, -8.141], [3.028, 6.731, -8.132], [-3.04, 4.863, -7.428], [-0.007, 4.87, -7.395], [3.033, 4.871, -7.391], [1.52, 9.048, -7.181], [-1.526, 9.065, -7.116], [-0.001, 2.939, -7.101], [-0.002, 8.066, -6.829], [3.037, 8.062, -6.823], [-3.042, 8.058, -6.803], [-1.528, 5.22, -6.257], [0.004, 11.342, -6.255], [1.513, 5.243, -6.236], [3.037, 7.633, -5.034], [-0.0, 7.636, -5.039], [-3.038, 7.618, -5.024], [-1.519, 4.751, -4.484], [0.0, 10.878, -4.484], [1.519, 4.751, -4.484], [-1.519, 9.885, -4.196], [0.0, 3.757, -4.196], [1.519, 9.885, -4.196], [-1.519, 7.976, -3.866], [0.0, 1.848, -3.866], [1.519, 7.976, -3.866], [-1.519, 6.085, -3.178], [0.0, 12.213, -3.178], [1.519, 6.085, -3.178], [3.038, 8.141, -2.462], [0.0, 8.141, -2.462], [-3.038, 8.141, -2.462], [3.038, 6.251, -1.775], [0.0, 6.251, -1.775], [-3.038, 6.251, -1.775], [3.038, 4.341, -1.445], [0.0, 4.341, -1.445], [-3.038, 4.341, -1.445], [-1.519, 3.348, -1.156], [0.0, 9.476, -1.156], [1.519, 3.348, -1.156], [-1.519, 6.604, -0.616], [0.0, 0.476, -0.616], [1.519, 6.604, -0.616], [-1.519, 2.88, 0.616], [0.0, 9.008, 0.616], [1.519, 2.88, 0.616], [-1.519, 6.136, 1.156], [0.0, 0.008, 1.156], [1.519, 6.136, 1.156], [3.038, 5.143, 1.445], [0.0, 5.143, 1.445], [-3.038, 5.143, 1.445], [-1.519, 9.361, 1.775], [0.0, 3.233, 1.775], [1.519, 9.361, 1.775], [-1.519, 7.471, 2.462], [0.0, 1.343, 2.462], [1.519, 7.471, 2.462], [-1.519, 3.399, 3.178], [0.0, 9.527, 3.178], [1.519, 3.399, 3.178], [3.038, 7.636, 3.866], [0.0, 7.636, 3.866], [-3.038, 7.636, 3.866], [3.038, 5.727, 4.196], [0.0, 5.727, 4.196], [-3.038, 5.727, 4.196], [-1.519, 4.734, 4.484], [0.0, 10.861, 4.484], [1.519, 4.734, 4.484], [-1.522, 7.984, 5.041], [0.001, 1.862, 5.022], [1.519, 7.965, 5.035], [-1.507, 4.249, 6.235], [-0.006, 10.366, 6.242], [1.513, 4.305, 6.284], [-0.003, 1.39, 6.789], [1.519, 7.496, 6.811], [-1.534, 7.568, 6.836], [3.047, 6.494, 7.096], [-3.043, 6.529, 7.108], [-0.019, 6.559, 7.178], [-3.034, 4.594, 7.365], [-0.005, 4.629, 7.426], [3.049, 4.572, 7.43], [1.523, 8.855, 8.086], [-0.006, 2.731, 8.089], [-1.568, 8.88, 8.162], [-1.516, 4.826, 8.728], [0.033, 10.884, 8.783], [1.427, 4.804, 8.978], [-1.527, 2.846, 9.362], [0.068, 9.146, 9.748], [1.503, 2.957, 9.682], [2.99, 7.089, 9.766], [-1.513, 6.178, 9.968], [4.541, 6.156, 9.968], [-3.046, 7.165, 9.917], [0.008, 7.248, 10.128], [1.515, 6.158, 10.274], [1.738, 9.429, 10.706], [-0.164, 3.066, 10.738], [-1.525, 9.435, 10.781], [-1.258, 5.5, 11.644], [-0.202, 11.629, 11.648], [-1.414, 3.678, 12.107], [1.452, 5.905, 12.134], [-1.369, 10.241, 12.622], [-0.32, 6.967, 12.784], [-0.056, 0.802, 12.917], [0.941, 3.029, 13.689], [0.838, 9.162, 13.686], [2.126, 6.186, 13.766], [-2.425, 6.248, 13.984], [-1.462, 2.164, 14.534], [-0.349, 5.028, 14.66], [-1.456, 8.3, 14.691], [-0.253, 11.17, 14.778], [0.796, 7.234, 15.609], [1.952, 4.22, 15.674], [0.76, 1.167, 15.707], [-2.585, 4.154, 15.7], [-1.492, 6.311, 16.591], [3.037, 6.302, 16.649], [-0.32, 9.352, 16.634], [-0.331, 3.266, 16.62], [-2.609, 8.336, 17.656], [1.942, 8.313, 17.645], [-3.782, 5.259, 17.67], [0.757, 5.266, 17.664], [-0.347, 7.377, 18.645], [-0.344, 1.245, 18.626], [3.052, 4.302, 18.598], [-1.51, 4.287, 18.608], [0.791, 9.521, 19.578], [0.781, 3.34, 19.571], [-2.608, 6.399, 19.563], [1.964, 6.384, 19.574], [-0.389, 11.502, 20.58], [-0.331, 5.28, 20.602], [-1.565, 8.499, 20.579], [-1.539, 2.358, 20.603]]}}], "notes_on_the_results": {"notes": ["in cell 1 one or more of the contact's atoms have at least four O neighbours, as in their oxide, which the mixed layer's thickness can miss; the barrier is that of this reacted interface", "in cells 1, 2 and 3 the two interfaces together hold much more O than the semiconductor's formula gives, as the search could add and remove atoms; a real contact with less O to draw on could have another barrier", "at electron barriers under 0.31 eV the Fermi level is inside r²SCAN's own conduction band, whose electrons may hold the barrier up", "a negative interface energy may mean that the two crystals gain by reacting, or may come from where a free chemical potential was put in its range. The barrier is that of the arrangements found, and another search could give a different one", "the search could add or remove atoms at the chemical potentials given, as if from a reservoir, and the interface energy includes what that gained; had the two crystals been their only source, with pure elements left over, the same cells would give 1.47 J/m², or less if those elements reacted in turn", "the valence edge is the highest level on the k-mesh, without spin–orbit coupling, so the gap and the hole barrier may be a little over this method's converged values"]}, "run_times": ["structure search with the learned potential PET-MAD, 5 runs (179 to 240 atoms): 609 to 842 s each on 16 vCPUs (Intel Xeon).", "r²SCAN relaxation, 3 runs (179 to 240 atoms): 423 to 829 s each on 16 vCPUs (AMD EPYC, Intel Xeon).", "r²SCAN single point (180 atoms): 967 s on 16 vCPUs (AMD EPYC).", "r²SCAN single point, 2 runs (179 to 240 atoms): 169 to 171 s each on 16 vCPUs (AMD EPYC)."]}